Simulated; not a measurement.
{"formula": "CsMn3O6", "space_group": "C2/m", "property": "effective masses", "method": {"name": "r²SCAN+U without spin–orbit coupling or phonons, as the bare bands' conductivity masses, averaged over each edge's carriers at 300 K", "program": "The DFT code and BoltzTraP2 26.3.1"}, "notes": ["A carrier's mass is the harmonic mean over directions.", "The distance to the next band is the least at one k-point, among the states within 0.1 eV of the edge.", "The moments are held in their order, which a real crystal may have lost at 300 K. Another order, even of nearly the same energy, can halve or double a heavy mass.", "Values are capped at 50 mₑ. A heavier mass is only rough, and the interpolation's noise can make it far too light.", "These masses can depend strongly on the U, and with the same U two codes differed by a quarter in one of our tests. Real carriers in such a crystal may hop as small polarons, which are left out.", "The remaining notes are on the crystal's structure and ground state.", "In our tests on oxides, the gap in r²SCAN with a U missed measured ones by 0.5 eV on average, and was about as often too wide as too narrow.", "r²SCAN+U can choose the wrong magnetic order, or give one to a crystal that really has none."], "caution": "Some of these results are doubtful; see the notes after them.", "structure": {"cell": {"a": 4.96, "b": 8.817, "c": 7.288, "beta": 103.25}, "sites": [["Cs", "2a", 0, 0, 0], ["Mn", "2d", 0, 0.5, 0.5], ["Mn", "4h", 0, 0.1687, 0.5], ["O", "4i", 0.2102, 0, 0.6339], ["O", "8j", 0.2238, 0.3221, 0.6415]], "relaxed_in": "r²SCAN+U (U = 1.7 eV on Mn)", "starting_structure": "a calculated one, made by putting other elements into a structure from the Materials Project or the Crystallography Open Database and relaxing it with the learned potential PET-OMat"}, "values": {"electron_mass_mₑ": 3.6, "electron_masses_by_direction_mₑ": {"along a": 2.0, "along b": 3.1, "normal to the ab plane": "over 50"}, "electron_density_of_states_mass_mₑ": 6.9, "effective_density_of_conduction_states_at_300_K_per_cm3": 4.5e+20, "distance_to_the_next_conduction_band_of_its_spin_eV": 0.1, "hole_mass_mₑ": 7.3, "hole_masses_by_direction_mₑ": {"along a": 2.6, "along b": 31, "normal to the ab plane": "over 50"}, "hole_density_of_states_mass_mₑ": 10, "effective_density_of_valence_states_at_300_K_per_cm3": 8.1e+20, "distance_to_the_next_valence_band_of_its_spin_eV": 1.67}, "ground_state": {"method": "r²SCAN+U", "program": "dft", "energy_above_hull_meV_per_atom": 0, "magnetic_order": "antiferromagnetic"}, "notes_on_the_results": {"notes": ["Electrons: 2.05 mₑ along a, 3.06 along b and 64 normal to the ab plane, with a harmonic mean of 3.61. Their density-of-states mass, with all bands and valleys, is 6.87 mₑ. At the edge's own wavevector, the next band of its spin lies 0.44 eV higher. Among the states within 0.1 eV of the edge, that vertical distance falls to about 0.10 eV.", "Holes: 2.64 mₑ along a, 31.4 along b and 4400 normal to the ab plane, with a harmonic mean of 7.30. Their density-of-states mass, with all bands and valleys, is 10.1 mₑ. At the edge's own wavevector, the next band of its spin lies 1.87 eV lower. Among the states within 0.1 eV of the edge, that vertical distance falls to about 1.67 eV.", "The gap of these bands, 0.96 eV, is well under HSE06's, 2.17, but HSE06 can overstate the gaps of such compounds, so either may be the nearer.", "The magnetic cell is twice as large as the crystal's primitive cell. That folds the bands, so the next band can be the same one, brought from another wavevector."], "on_the_method": {"known_error": "We have no test on magnets or on bands as narrow as its electrons' and holes', whose masses depend strongly on the functional and the U, and whose real carriers often hop as small polarons."}}, "run_times": {"this_property": ["r²SCAN+U single point with band energies, 6 runs (20 atoms, 120 k-points, spin-polarised): from 7 s (bands at 1 k-point) to 90 s (bands at 320 k-points) on 16 vCPUs, summing to 4.9 min.", "BoltzTraP2, band interpolation and Boltzmann transport (20 atoms, 6 bands, 577 irreducible k-points): 6 s on 4 vCPUs (AMD EPYC).", "Together these used 79 vCPU-minutes."]}}